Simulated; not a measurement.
{"formula": "TiTaMnFe", "space_group": "F-43m", "property": "plasma frequency and Fermi velocity", "method": {"name": "r²SCAN", "program": "The DFT code and BoltzTraP2 26.3.1", "known_error": "In our tests on 28 metals, its plasma frequencies missed the measured ones by 13% in the median and were mostly too high, most of all in the magnets Fe and FeSn, at 1.7 and 2.6 times the measured."}, "notes": ["BoltzTraP2 interpolated the bands from 5456 irreducible k-points. The sums over the Fermi surface are at 300 K, without spin–orbit coupling. The plasma frequency is Drude's, unscreened. All electrons are taken to have one mean free path λ, which isn't calculated. Correlations that make electrons heavier are left out.", "The remaining notes are on the crystal's structure and ground state.", "r²SCAN puts the magnetic metals Cr, Fe and Co too low in energy beside many of their compounds, so one that has been made can seem unstable, most of all where that element is among its competing phases."], "values": {"plasma_frequency_eV": 3.52, "rms_fermi_velocity_1e5_m_per_s": 5.2, "resistivity_times_mean_free_path_1e-16_ohm_m2": 22.0}, "structure": {"cell": {"a": 5.989}, "sites": [["Ti", "4a", 0, 0, 0], ["Ta", "4b", 0.5, 0.5, 0.5], ["Mn", "4c", 0.25, 0.25, 0.25], ["Fe", "4d", 0.75, 0.75, 0.75]], "relaxed_in": "r²SCAN", "starting_structure": "a calculated one from the Alexandria database"}, "ground_state": {"method": "r²SCAN", "program": "dft", "energy_above_hull_meV_per_atom": 21, "magnetic_order": "none"}, "notes_on_the_results": {"notes": ["On their own k-mesh, these sums have 0.24 states per eV and atom at the Fermi level."]}, "run_times": {"this_property": ["r²SCAN single point with band energies, 9 runs (4 atoms, 9×9×9 k-mesh): from 6 s (bands at 56 k-points) to 16 s (bands at 320 k-points) on 4 vCPUs (AMD EPYC), summing to 1.9 min.", "r²SCAN single point with band energies, 4 runs (4 atoms, 9×9×9 k-mesh): from 12 s (bands at 2,024 k-points) to 12 s (bands at 1,818 k-points) on 16 vCPUs (AMD EPYC), summing to 48 s.", "BoltzTraP2, band interpolation and Boltzmann transport, 5 runs (4 atoms): from 5 s (3 bands, 56 irreducible k-points) to 77 s (4 bands, 2,024 irreducible k-points) on 4 vCPUs (AMD EPYC), summing to 2.1 min.", "BoltzTraP2, band interpolation and Boltzmann transport (4 atoms, 4 bands, 5,456 irreducible k-points): 5.7 min on 32 vCPUs (AMD EPYC).", "Together these used 3.5 vCPU-hours."]}}